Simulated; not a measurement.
{"formula": "Y3AlSe6", "space_group": "Cmc2_1", "property": "piezoelectric response", "method": {"name": "r²SCAN+rVV10, from the Berry phases and stresses of strained cells, the Born charges and the vibrations at Γ, at 0 K, with the response to a field in r²SCAN", "program": "dft", "known_error": "In our tests of r²SCAN on three crystals like wurtzite, d₃₃ was 2 to 20% from the measured one, and a soft crystal's coefficients, or those whose electrons' and atoms' parts largely cancel, can be much further off."}, "notes": ["The coefficients are the independent ones of one domain, in Voigt's notation, with x along a and y in the plane of a and b. e is for a held strain, and d for a free crystal. Both change sign in the inverted crystal.", "The remaining notes are on the crystal's structure and ground state.", "The gap in r²SCAN+rVV10 is typically 20 to 30% too narrow, by our tests."], "caution": "Some of these results are doubtful; see the notes after them.", "values": {"largest_longitudinal_e_C_per_m2": 0.06, "largest_longitudinal_d_pC_per_N": 1.0, "largest_shear_d_pC_per_N": 2.2, "size_of_hydrostatic_d_pC_per_N": 1.0, "largest_longitudinal_g_mV_m_per_N": 9.3, "largest_thickness_coupling_k2_percent": 0.0, "largest_shear_thickness_coupling_k2_percent": 0.1, "largest_clamped_film_e31f_C_per_m2": 0.15, "largest_harvesting_figure_GPa": 0.21, "e_C_per_m2": {"e15": 0.05, "e24": 0.0, "e31": -0.07, "e32": -0.14, "e33": 0.06}, "d_pC_per_N": {"d15": 2.2, "d24": 0.1, "d31": -0.5, "d32": -1.5, "d33": 1.0}, "elastic_constants_GPa": {"C11": 124, "C12": 34.0, "C13": 37.7, "C22": 102, "C23": 29.9, "C33": 119, "C44": 20.8, "C55": 24.2, "C66": 22.5}}, "structure": {"cell": {"a": 11.152, "b": 13.795, "c": 6.698}, "sites": [["Y", "4a", 0, 0.0969, 0], ["Y", "8b", 0.183, 0.4014, 0.0986], ["Al", "4a", 0, 0.2973, 0.6368], ["Se", "4a", 0, 0.2813, 0.2836], ["Se", "4a", 0, 0.4585, 0.7785], ["Se", "8b", 0.1633, 0.0344, 0.2978], ["Se", "8b", 0.1668, 0.2321, 0.813]], "relaxed_in": "r²SCAN+rVV10", "starting_structure": "a calculated one from the Alexandria database"}, "ground_state": {"method": "r²SCAN+rVV10", "program": "dft", "energy_above_hull_meV_per_atom": 2, "magnetic_order": "none"}, "notes_on_the_results": {"notes": ["The longitudinal e is largest in size along c, at +0.06 C/m². Of that, +0.27 comes from the electrons with the atoms held, and −0.21 from the atoms' shifts, to which the vibration at 228 cm⁻¹ (51% Y and 49% Se, by kinetic energy) gives −0.13.", "A plate's most nearly longitudinal thickness vibration has a coupling k² of under 0.1%, however the plate is cut. A shear thickness vibration's k² is up to 0.1%, with the normal along (x, y, z) = (0.00, 0.57, 0.82). Its motion is along (x, y, z) = (0.00, 0.90, −0.43), with an e of 0.08 C/m² in size and a stiffness at zero field of 36.3 GPa. The static permittivity along that normal is 12.4.", "In a film that its substrate holds in the plane, the transverse coefficient e₃₁,f, which is the charge on its faces for a stretch in the plane, is up to 0.15 C/m² in size, with the film's normal along c. With that normal, e₃₁,f is −0.15 C/m² for a stretch along (x, y, z) = (0.00, 1.00, 0.00), against −0.09 for one across that. Of the −0.15, −0.20 comes from the electrons with the atoms held, and +0.05 from the atoms' shifts. The harvesting figure e₃₁,f²/ε is up to 0.21 GPa, with the normal along c, where the film's relative permittivity is 12.5.", "In size, the largest longitudinal d is 1.0 pC/N, along (x, y, z) = (0.39, 0.00, 0.92). The largest voltage coefficient g of a plate with electrodes on its faces, which is d over the free crystal's permittivity, both along its normal, is 9.3 mV m/N, along (x, y, z) = (0.26, 0.00, 0.97). The largest shear coefficient of any cut is 2.2 pC/N in size, with the field along a, and the shear in a plane that contains the field. The hydrostatic coefficient, which is the polarisation that an equal pressure on all sides gives, is 1.0 pC/N in size. For a field along the polar axis, in whichever sense gives the larger result, the least of the three principal strain coefficients is −1.0 pC/N.", "The electrons' and the atoms' parts largely cancel, so e and the figures that follow from it are rough."]}, "run_times": {"this_property": ["r²SCAN+rVV10 finite-difference Γ-point phonons with their ground state (20 atoms, 32 k-points): 5.3 min on 16 vCPUs (Intel Xeon).", "r²SCAN DFPT permittivity and Born charges with their ground state (20 atoms, 32 k-points, 150-point k-mesh for the density and further k-points of its own for the field's response): 9 s on one H100 GPU.", "r²SCAN+rVV10 single point with Berry-phase polarisation (20 atoms, 36 k-points): 49 s on 4 vCPUs (Intel Xeon).", "r²SCAN+rVV10 single point with Berry-phase polarisation, 6 runs (20 atoms, 36 k-points): 8 to 25 s each on 16 vCPUs, summing to 95 s.", "Together these used 1.9 vCPU-hours and 9 s of an H100."]}}